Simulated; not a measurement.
{"series": "on AlN(10-10), with one NH₂ on each top Al and one H on each top N: first AlMe₃ monomer binds at N–H and loses Me as CH₄; and in this step NH₃ replaces the grafted group's Me with NH₂, releasing CH₄, with or without a helper, whose own adsorption counts in energies from the gas", "what_changes": "the helping molecule", "about": "These values are gathered from the members' own records, and the series may have further members that aren't given here. A pair of members is compared in the methods that have both. The methods disagree on it if two put it in opposite orders, each by more than any stated margin, and it's otherwise too close to tell if one is within that margin. Signs are counted likewise. A percentage is null where the mean size is within the margin. Agreement between methods doesn't show that they're right.", "quantities": [{"quantity": "the barrier from the lowest earlier minimum on the surface to the saddle, in eV", "methods_and_checks": ["Plane-wave PAW DFT on slabs in the DFT code, with no zero-point terms. A learned potential proposed the structures, r²SCAN+rVV10 converged them, and any other method is a single point on those. This sort of step missed our check against measurements. Against 4 measured apparent activation energies, of silanes with silica's OH and of water with Al–CH₃, with zero-point terms added, r²SCAN+rVV10 was off by 0.27 eV on average (31% of their mean size), and too low in 2. On the same structures the error was 0.26 eV (30%) in HSE06-D3(BJ), 0.28 eV (33%) in rev-vdW-DF2, 0.48 eV (56%) in RPBE. Of 5 differences over 0.3 eV between those cases, r²SCAN+rVV10 had the right sign in 3, and was off by 0.45 eV (55%) on average. One reference was measured in supercritical CO₂, and one is our slope through two measured rates. No barrier of a metal precursor, or on a nitride, was checked. As a rough test of energies, one molecule's ligand exchanges in r²SCAN+rVV10 released this share of a whole cycle's measured heat, which includes the film's condensation: 72% for Al₂O₃. RPBE has no dispersion term, so can put a state that dispersion binds, as it does a large adsorbed molecule, far too high. The methods' agreement is therefore also counted without it."], "members": [{"member": "none", "note": "Its own record lists a doubt.", "r²SCAN+rVV10": 1.6, "HSE06-D3(BJ)": 1.72, "rev-vdW-DF2": 1.54, "RPBE": 1.15, "ωB97M-V": 1.82}, {"member": "one NH₃ from the gas, which passes the proton on", "note": "Its own record lists a doubt.", "r²SCAN+rVV10": 1.98, "HSE06-D3(BJ)": 2.16, "rev-vdW-DF2": 1.9, "RPBE": 1.49, "ωB97M-V": 2.26}], "agreement": {"margin": 0.03, "all methods but RPBE": {"on_each_member's_sign": {"agree": 2, "disagree": 0}, "on_each_pair's_order": {"agree": 1, "disagree": 0}}, "all methods": {"on_each_member's_sign": {"agree": 2, "disagree": 0}, "on_each_pair's_order": {"agree": 1, "disagree": 0}}, "HSE06-D3(BJ) against r²SCAN+rVV10": {"on_each_member's_sign": {"agree": 2, "disagree": 0}, "on_each_pair's_order": {"agree": 1, "disagree": 0}, "mean_difference": 0.15, "mean_absolute_difference_as_percent_of_the_mean_size": 8.4, "mean_absolute_difference_in_changes_between_members_as_percent_of_their_mean_size": 15.8}, "rev-vdW-DF2 against r²SCAN+rVV10": {"on_each_member's_sign": {"agree": 2, "disagree": 0}, "on_each_pair's_order": {"agree": 1, "disagree": 0}, "mean_difference": -0.07, "mean_absolute_difference_as_percent_of_the_mean_size": 3.9, "mean_absolute_difference_in_changes_between_members_as_percent_of_their_mean_size": 5.3}, "ωB97M-V against r²SCAN+rVV10": {"on_each_member's_sign": {"agree": 2, "disagree": 0}, "on_each_pair's_order": {"agree": 1, "disagree": 0}, "mean_difference": 0.25, "mean_absolute_difference_as_percent_of_the_mean_size": 14.0, "mean_absolute_difference_in_changes_between_members_as_percent_of_their_mean_size": 15.8}, "RPBE against r²SCAN+rVV10": {"on_each_member's_sign": {"agree": 2, "disagree": 0}, "on_each_pair's_order": {"agree": 1, "disagree": 0}, "mean_difference": -0.47, "mean_absolute_difference_as_percent_of_the_mean_size": 26.3, "mean_absolute_difference_in_changes_between_members_as_percent_of_their_mean_size": 10.5}}}, {"quantity": "the largest rise on the whole way from the reactants to the products, any desorption included, in eV", "methods_and_checks": ["Plane-wave PAW DFT on slabs in the DFT code, with no zero-point terms. A learned potential proposed the structures, r²SCAN+rVV10 converged them, and any other method is a single point on those. This sort of step missed our check against measurements. Against 4 measured apparent activation energies, of silanes with silica's OH and of water with Al–CH₃, with zero-point terms added, r²SCAN+rVV10 was off by 0.27 eV on average (31% of their mean size), and too low in 2. On the same structures the error was 0.26 eV (30%) in HSE06-D3(BJ), 0.28 eV (33%) in rev-vdW-DF2, 0.48 eV (56%) in RPBE. Of 5 differences over 0.3 eV between those cases, r²SCAN+rVV10 had the right sign in 3, and was off by 0.45 eV (55%) on average. One reference was measured in supercritical CO₂, and one is our slope through two measured rates. No barrier of a metal precursor, or on a nitride, was checked. As a rough test of energies, one molecule's ligand exchanges in r²SCAN+rVV10 released this share of a whole cycle's measured heat, which includes the film's condensation: 72% for Al₂O₃. RPBE has no dispersion term, so can put a state that dispersion binds, as it does a large adsorbed molecule, far too high. The methods' agreement is therefore also counted without it."], "members": [{"member": "none", "note": "Its own record lists a doubt.", "r²SCAN+rVV10": 1.6, "HSE06-D3(BJ)": 1.72, "rev-vdW-DF2": 1.54, "RPBE": 1.15, "ωB97M-V": 1.82}, {"member": "one NH₃ from the gas, which passes the proton on", "note": "Its own record lists a doubt.", "r²SCAN+rVV10": 1.98, "HSE06-D3(BJ)": 2.16, "rev-vdW-DF2": 1.9, "RPBE": 1.49, "ωB97M-V": 2.26}], "agreement": {"margin": 0.03, "all methods but RPBE": {"on_each_member's_sign": {"agree": 2, "disagree": 0}, "on_each_pair's_order": {"agree": 1, "disagree": 0}}, "all methods": {"on_each_member's_sign": {"agree": 2, "disagree": 0}, "on_each_pair's_order": {"agree": 1, "disagree": 0}}, "HSE06-D3(BJ) against r²SCAN+rVV10": {"on_each_member's_sign": {"agree": 2, "disagree": 0}, "on_each_pair's_order": {"agree": 1, "disagree": 0}, "mean_difference": 0.15, "mean_absolute_difference_as_percent_of_the_mean_size": 8.4, "mean_absolute_difference_in_changes_between_members_as_percent_of_their_mean_size": 15.8}, "rev-vdW-DF2 against r²SCAN+rVV10": {"on_each_member's_sign": {"agree": 2, "disagree": 0}, "on_each_pair's_order": {"agree": 1, "disagree": 0}, "mean_difference": -0.07, "mean_absolute_difference_as_percent_of_the_mean_size": 3.9, "mean_absolute_difference_in_changes_between_members_as_percent_of_their_mean_size": 5.3}, "ωB97M-V against r²SCAN+rVV10": {"on_each_member's_sign": {"agree": 2, "disagree": 0}, "on_each_pair's_order": {"agree": 1, "disagree": 0}, "mean_difference": 0.25, "mean_absolute_difference_as_percent_of_the_mean_size": 14.0, "mean_absolute_difference_in_changes_between_members_as_percent_of_their_mean_size": 15.8}, "RPBE against r²SCAN+rVV10": {"on_each_member's_sign": {"agree": 2, "disagree": 0}, "on_each_pair's_order": {"agree": 1, "disagree": 0}, "mean_difference": -0.47, "mean_absolute_difference_as_percent_of_the_mean_size": 26.3, "mean_absolute_difference_in_changes_between_members_as_percent_of_their_mean_size": 10.5}}}, {"quantity": "the saddle's energy from the gas, in eV", "methods_and_checks": ["Plane-wave PAW DFT on slabs in the DFT code, with no zero-point terms. A learned potential proposed the structures, r²SCAN+rVV10 converged them, and any other method is a single point on those. This sort of step missed our check against measurements. Against 4 measured apparent activation energies, of silanes with silica's OH and of water with Al–CH₃, with zero-point terms added, r²SCAN+rVV10 was off by 0.27 eV on average (31% of their mean size), and too low in 2. On the same structures the error was 0.26 eV (30%) in HSE06-D3(BJ), 0.28 eV (33%) in rev-vdW-DF2, 0.48 eV (56%) in RPBE. Of 5 differences over 0.3 eV between those cases, r²SCAN+rVV10 had the right sign in 3, and was off by 0.45 eV (55%) on average. One reference was measured in supercritical CO₂, and one is our slope through two measured rates. No barrier of a metal precursor, or on a nitride, was checked. As a rough test of energies, one molecule's ligand exchanges in r²SCAN+rVV10 released this share of a whole cycle's measured heat, which includes the film's condensation: 72% for Al₂O₃. RPBE has no dispersion term, so can put a state that dispersion binds, as it does a large adsorbed molecule, far too high. The methods' agreement is therefore also counted without it."], "members": [{"member": "none", "note": "Its own record lists a doubt.", "r²SCAN+rVV10": 1.21, "HSE06-D3(BJ)": 1.34, "rev-vdW-DF2": 1.2, "RPBE": 1.17, "ωB97M-V": 1.44}, {"member": "one NH₃ from the gas, which passes the proton on", "note": "Its own record lists a doubt.", "r²SCAN+rVV10": 1.18, "HSE06-D3(BJ)": 1.36, "rev-vdW-DF2": 1.19, "RPBE": 1.49, "ωB97M-V": 1.49}], "agreement": {"margin": 0.03, "all methods but RPBE": {"on_each_member's_sign": {"agree": 2, "disagree": 0}, "on_each_pair's_order": {"agree": 0, "disagree": 0, "too_close_to_tell": 1}}, "all methods": {"on_each_member's_sign": {"agree": 2, "disagree": 0}, "on_each_pair's_order": {"agree": 0, "disagree": 0, "too_close_to_tell": 1}}, "HSE06-D3(BJ) against r²SCAN+rVV10": {"on_each_member's_sign": {"agree": 2, "disagree": 0}, "on_each_pair's_order": {"agree": 0, "disagree": 0, "too_close_to_tell": 1}, "mean_difference": 0.155, "mean_absolute_difference_as_percent_of_the_mean_size": 13.0, "mean_absolute_difference_in_changes_between_members_as_percent_of_their_mean_size": 166.7}, "rev-vdW-DF2 against r²SCAN+rVV10": {"on_each_member's_sign": {"agree": 2, "disagree": 0}, "on_each_pair's_order": {"agree": 0, "disagree": 0, "too_close_to_tell": 1}, "mean_difference": 0.0, "mean_absolute_difference_as_percent_of_the_mean_size": 0.8, "mean_absolute_difference_in_changes_between_members_as_percent_of_their_mean_size": 66.7}, "ωB97M-V against r²SCAN+rVV10": {"on_each_member's_sign": {"agree": 2, "disagree": 0}, "on_each_pair's_order": {"agree": 0, "disagree": 0, "too_close_to_tell": 1}, "mean_difference": 0.27, "mean_absolute_difference_as_percent_of_the_mean_size": 22.6, "mean_absolute_difference_in_changes_between_members_as_percent_of_their_mean_size": 266.7}, "RPBE against r²SCAN+rVV10": {"on_each_member's_sign": {"agree": 2, "disagree": 0}, "on_each_pair's_order": {"agree": 0, "disagree": 0, "too_close_to_tell": 1}, "mean_difference": 0.135, "mean_absolute_difference_as_percent_of_the_mean_size": 14.6, "mean_absolute_difference_in_changes_between_members_as_percent_of_their_mean_size": 1166.7}}}, {"quantity": "the adsorption energy, in eV", "methods_and_checks": ["Plane-wave PAW DFT on slabs in the DFT code, with no zero-point terms. A learned potential proposed the structures, r²SCAN+rVV10 converged them, and any other method is a single point on those. This sort of step missed our check against measurements. Against 4 measured apparent activation energies, of silanes with silica's OH and of water with Al–CH₃, with zero-point terms added, r²SCAN+rVV10 was off by 0.27 eV on average (31% of their mean size), and too low in 2. On the same structures the error was 0.26 eV (30%) in HSE06-D3(BJ), 0.28 eV (33%) in rev-vdW-DF2, 0.48 eV (56%) in RPBE. Of 5 differences over 0.3 eV between those cases, r²SCAN+rVV10 had the right sign in 3, and was off by 0.45 eV (55%) on average. One reference was measured in supercritical CO₂, and one is our slope through two measured rates. No barrier of a metal precursor, or on a nitride, was checked. As a rough test of energies, one molecule's ligand exchanges in r²SCAN+rVV10 released this share of a whole cycle's measured heat, which includes the film's condensation: 72% for Al₂O₃. RPBE has no dispersion term, so can put a state that dispersion binds, as it does a large adsorbed molecule, far too high. The methods' agreement is therefore also counted without it."], "members": [{"member": "none", "note": "Its own record lists a doubt.", "r²SCAN+rVV10": -0.39, "HSE06-D3(BJ)": -0.38, "rev-vdW-DF2": -0.34, "RPBE": 0.02, "ωB97M-V": -0.38}, {"member": "one NH₃ from the gas, which passes the proton on", "note": "Its own record lists a doubt.", "r²SCAN+rVV10": -0.8, "HSE06-D3(BJ)": -0.8, "rev-vdW-DF2": -0.71, "RPBE": 0.0, "ωB97M-V": -0.77}], "agreement": {"margin": 0.03, "all methods but RPBE": {"on_each_member's_sign": {"agree": 2, "disagree": 0}, "on_each_pair's_order": {"agree": 1, "disagree": 0}}, "all methods": {"on_each_member's_sign": {"agree": 0, "disagree": 0, "too_close_to_tell": 2}, "on_each_pair's_order": {"agree": 0, "disagree": 0, "too_close_to_tell": 1}}, "HSE06-D3(BJ) against r²SCAN+rVV10": {"on_each_member's_sign": {"agree": 2, "disagree": 0}, "on_each_pair's_order": {"agree": 1, "disagree": 0}, "mean_difference": 0.005, "mean_absolute_difference_as_percent_of_the_mean_size": 0.8, "mean_absolute_difference_in_changes_between_members_as_percent_of_their_mean_size": 2.4}, "rev-vdW-DF2 against r²SCAN+rVV10": {"on_each_member's_sign": {"agree": 2, "disagree": 0}, "on_each_pair's_order": {"agree": 1, "disagree": 0}, "mean_difference": 0.07, "mean_absolute_difference_as_percent_of_the_mean_size": 11.8, "mean_absolute_difference_in_changes_between_members_as_percent_of_their_mean_size": 9.8}, "ωB97M-V against r²SCAN+rVV10": {"on_each_member's_sign": {"agree": 2, "disagree": 0}, "on_each_pair's_order": {"agree": 1, "disagree": 0}, "mean_difference": 0.02, "mean_absolute_difference_as_percent_of_the_mean_size": 3.4, "mean_absolute_difference_in_changes_between_members_as_percent_of_their_mean_size": 4.9}, "RPBE against r²SCAN+rVV10": {"on_each_member's_sign": {"agree": 0, "disagree": 0, "too_close_to_tell": 2}, "on_each_pair's_order": {"agree": 0, "disagree": 0, "too_close_to_tell": 1}, "mean_difference": 0.605, "mean_absolute_difference_as_percent_of_the_mean_size": 101.7, "mean_absolute_difference_in_changes_between_members_as_percent_of_their_mean_size": 95.1}}}, {"quantity": "the reaction energy, in eV", "methods_and_checks": ["Plane-wave PAW DFT on slabs in the DFT code, with no zero-point terms. A learned potential proposed the structures, r²SCAN+rVV10 converged them, and any other method is a single point on those. This sort of step missed our check against measurements. Against 4 measured apparent activation energies, of silanes with silica's OH and of water with Al–CH₃, with zero-point terms added, r²SCAN+rVV10 was off by 0.27 eV on average (31% of their mean size), and too low in 2. On the same structures the error was 0.26 eV (30%) in HSE06-D3(BJ), 0.28 eV (33%) in rev-vdW-DF2, 0.48 eV (56%) in RPBE. Of 5 differences over 0.3 eV between those cases, r²SCAN+rVV10 had the right sign in 3, and was off by 0.45 eV (55%) on average. One reference was measured in supercritical CO₂, and one is our slope through two measured rates. No barrier of a metal precursor, or on a nitride, was checked. As a rough test of energies, one molecule's ligand exchanges in r²SCAN+rVV10 released this share of a whole cycle's measured heat, which includes the film's condensation: 72% for Al₂O₃. RPBE has no dispersion term, so can put a state that dispersion binds, as it does a large adsorbed molecule, far too high. The methods' agreement is therefore also counted without it."], "members": [{"member": "none", "note": "Its own record lists a doubt.", "r²SCAN+rVV10": -1.16, "HSE06-D3(BJ)": -1.1, "rev-vdW-DF2": -1.11, "RPBE": -1.06, "ωB97M-V": -1.1}, {"member": "one NH₃ from the gas, which passes the proton on", "note": "Its own record lists a doubt.", "r²SCAN+rVV10": -1.16, "HSE06-D3(BJ)": -1.1, "rev-vdW-DF2": -1.11, "RPBE": -1.06, "ωB97M-V": -1.1}], "agreement": {"margin": 0.03, "all methods but RPBE": {"on_each_member's_sign": {"agree": 2, "disagree": 0}, "on_each_pair's_order": {"agree": 0, "disagree": 0, "too_close_to_tell": 1}}, "all methods": {"on_each_member's_sign": {"agree": 2, "disagree": 0}, "on_each_pair's_order": {"agree": 0, "disagree": 0, "too_close_to_tell": 1}}, "HSE06-D3(BJ) against r²SCAN+rVV10": {"on_each_member's_sign": {"agree": 2, "disagree": 0}, "on_each_pair's_order": {"agree": 0, "disagree": 0, "too_close_to_tell": 1}, "mean_difference": 0.06, "mean_absolute_difference_as_percent_of_the_mean_size": 5.2, "mean_absolute_difference_in_changes_between_members_as_percent_of_their_mean_size": null}, "rev-vdW-DF2 against r²SCAN+rVV10": {"on_each_member's_sign": {"agree": 2, "disagree": 0}, "on_each_pair's_order": {"agree": 0, "disagree": 0, "too_close_to_tell": 1}, "mean_difference": 0.05, "mean_absolute_difference_as_percent_of_the_mean_size": 4.3, "mean_absolute_difference_in_changes_between_members_as_percent_of_their_mean_size": null}, "ωB97M-V against r²SCAN+rVV10": {"on_each_member's_sign": {"agree": 2, "disagree": 0}, "on_each_pair's_order": {"agree": 0, "disagree": 0, "too_close_to_tell": 1}, "mean_difference": 0.06, "mean_absolute_difference_as_percent_of_the_mean_size": 5.2, "mean_absolute_difference_in_changes_between_members_as_percent_of_their_mean_size": null}, "RPBE against r²SCAN+rVV10": {"on_each_member's_sign": {"agree": 2, "disagree": 0}, "on_each_pair's_order": {"agree": 0, "disagree": 0, "too_close_to_tell": 1}, "mean_difference": 0.1, "mean_absolute_difference_as_percent_of_the_mean_size": 8.6, "mean_absolute_difference_in_changes_between_members_as_percent_of_their_mean_size": null}}}]}